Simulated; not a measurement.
{"formula": "Zr2NbPd", "space_group": "P4/mmm", "property": "surface energy and work function", "of": {"face": "(1 0 1)", "terminations": ["Nb, with Zr at 0.75 Å beneath it as cut", "Zr, with Pd at 0.76 Å beneath it as cut"]}, "method": {"name": "r²SCAN on a slab", "program": "dft", "known_error": "In our r²SCAN tests, work functions were 0.2 eV too low on average and up to 0.7 (37 faces of 16 crystals), and five elements' mean surface energies within 21% of measurement; compounds' are untested."}, "notes": ["The surface stress is rough: in our test on one face of a metal, it went from 0.8 to 1.9 N/m with the mesh and the thickness.", "The cut breaks 15.6 Zr–Nb (2.93 Å), 15.6 Zr–Pd (2.92 Å), 11.7 Zr–Zr (3.37 to 3.38 Å), 3.9 Nb–Nb (3.37 Å), 3.9 Nb–Pd (3.40 Å) and 3.9 Pd–Pd (3.37 Å) bonds per nm², for the two new faces together.", "The slab's two sides differ, so its energy and stress are their means, and any pair of numbers is in the order of the terminations.", "The slab is bare and stoichiometric. A learned potential (PET-OMat) chose its cut and starting positions, from which r²SCAN relaxed it, with its middle held. A reconstruction may have been missed, and no other thickness was tried."], "structure": {"cell": {"a": 3.371, "c": 6.804}, "sites": [["Zr", "2g", 0, 0, 0.2515], ["Nb", "1c", 0.5, 0.5, 0], ["Pd", "1d", 0.5, 0.5, 0.5]], "relaxed_in": "r²SCAN", "starting_structure": "a calculated one from the Alexandria database", "slab": {"atoms": 20, "thickness_A": 15.1, "surface_cell": {"a": 3.37, "b": 7.59, "gamma": 90.0}}}, "values": {"mean_surface_energy_J_per_m2": 1.97, "work_function_eV": [3.56, 3.33], "mean_tensile_surface_stress_averaged_over_directions_N_per_m": 1.2, "outer_atoms_move_out_from_slab_middle_A": [{"Nb": -0.26}, {"Zr": -0.19}]}, "ground_state": {"method": "r²SCAN", "program": "dft", "energy_above_hull_meV_per_atom": 40, "magnetic_order": "none"}, "notes_on_the_results": {"notes": ["Another cut of this face gives 1.97 J/m²."]}, "run_times": {"this_property": ["The learned potential PET-OMat, first guess at the structure, which DFT may not use (4 atoms): 11 s on 4 vCPUs (AMD EPYC).", "The learned potential PET-OMat, screening and relaxations of candidate slabs, 3 runs (at most 112 atoms): from 26 s (1 face) to 1.8 min (14 faces) on 16 vCPUs (AMD EPYC), summing to 2.7 min.", "r²SCAN relaxation in a fixed cell (8 atoms, 121 k-points, cell with vacuum, 4 steps): 38 s on 4 vCPUs (Intel Xeon).", "r²SCAN relaxation in a fixed cell, 5 runs (cell with vacuum): from 30 s (20 atoms, 55 k-points, 4 steps) to 2.2 min (40 atoms, 33 k-points, 5 steps) on 16 vCPUs, summing to 6.2 min.", "r²SCAN single point, 6 runs: from 18 s (4 atoms, 2,890 k-points) to 94 s (8 atoms, 1,496 k-points) on 4 vCPUs (Intel Xeon), summing to 5.4 min.", "r²SCAN single point, 6 runs: from 17 s (8 atoms, 1,530 k-points) to 2.2 min (20 atoms, 136 k-points, cell with vacuum) on 16 vCPUs (Intel Xeon), summing to 7.3 min.", "Together these used 4.7 vCPU-hours.", "These runs were for 6 cuts of its faces together."]}}